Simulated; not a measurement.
{"formula": "BaPt(PO4)2", "space_group": "C2/m", "property": "infrared spectrum", "method": {"name": "r²SCAN, from the harmonic vibrations at Γ and the Born charges", "program": "dft", "known_error": "In our tests of r²SCAN on 200 measured infrared and Raman lines of 41 crystals, half of the frequencies were within 1.6% and nine in ten within 7%, soft ones worst, but no intensity was compared with a measurement."}, "notes": ["By symmetry, the optical modes are 9Ag + 6Bg, seen in Raman spectra alone; and 7Au + 11Bu, seen in infrared spectra alone.", "Only a few kinds of bond are examined in naming a mode's motion, so it may also stretch others.", "The lines are at their harmonic, transverse frequencies. Stability away from Γ wasn't calculated. Intensities are areas, averaged over directions and for a mole of the formula as it's written. A relative one has the largest as 100, and is null where symmetry forbids the line. Brackets give the direction of the field that is absorbed. Only the main shares of the kinetic energy are given.", "The values leave out spin–orbit coupling.", "The remaining notes are on the crystal's structure and ground state.", "In our tests on compounds of Rh, Ir, Pd, Pt or Au with oxygen or a halogen, the gap in r²SCAN was typically 30 to 50% narrower than HSE06's, which may itself be too wide."], "values": {"infrared_active_lines": 18, "strongest_line_cm-1": 894, "its_intensity_km_per_mol": 3451, "total_intensity_km_per_mol": 10039, "highest_polar_longitudinal_frequency_cm-1": 1178, "lines": [{"frequency_cm-1": 66, "symmetry": "Bu (⊥ b)", "relative_intensity": 1, "raman_active": false, "kinetic_energy": "Ba 73%, Pt 17%"}, {"frequency_cm-1": 69, "symmetry": "Au (∥ b)", "relative_intensity": 2, "raman_active": false, "kinetic_energy": "Ba 70%"}, {"frequency_cm-1": 99, "symmetry": "Bg", "relative_intensity": null, "raman_active": true, "kinetic_energy": "O 100%", "motion": "turns PO₄ groups"}, {"frequency_cm-1": 146, "symmetry": "Bu (⊥ b)", "relative_intensity": 4, "raman_active": false, "kinetic_energy": "Ba 73%"}, {"frequency_cm-1": 164, "symmetry": "Au (∥ b)", "relative_intensity": 0, "raman_active": false, "kinetic_energy": "O 90%", "motion": "turns PO₄ groups"}, {"frequency_cm-1": 167, "symmetry": "Ag", "relative_intensity": null, "raman_active": true, "kinetic_energy": "O 77%, P 23%", "motion": "shifts PO₄ groups"}, {"frequency_cm-1": 195, "symmetry": "Bu (⊥ b)", "relative_intensity": 4, "raman_active": false, "kinetic_energy": "O 74%, Pt 18%"}, {"frequency_cm-1": 225, "symmetry": "Ag", "relative_intensity": null, "raman_active": true, "kinetic_energy": "O 69%, P 31%", "motion": "shifts PO₄ groups"}, {"frequency_cm-1": 226, "symmetry": "Au (∥ b)", "relative_intensity": 0, "raman_active": false, "kinetic_energy": "O 99%", "motion": "turns PO₄ groups"}, {"frequency_cm-1": 227, "symmetry": "Bg", "relative_intensity": null, "raman_active": true, "kinetic_energy": "O 72%, P 28%", "motion": "shifts PO₄ groups"}, {"frequency_cm-1": 297, "symmetry": "Au (∥ b)", "relative_intensity": 11, "raman_active": false, "kinetic_energy": "O 60%, Pt 35%"}, {"frequency_cm-1": 304, "symmetry": "Bu (⊥ b)", "relative_intensity": 5, "raman_active": false, "kinetic_energy": "O 41%, Pt 40%, P 19%"}, {"frequency_cm-1": 313, "symmetry": "Bg", "relative_intensity": null, "raman_active": true, "kinetic_energy": "O 99%", "motion": "turns PO₄ groups"}, {"frequency_cm-1": 370, "symmetry": "Ag", "relative_intensity": null, "raman_active": true, "kinetic_energy": "O 86%"}, {"frequency_cm-1": 391, "symmetry": "Bu (⊥ b)", "relative_intensity": 0, "raman_active": false, "kinetic_energy": "O 74%", "motion": "bends PO₄ groups"}, {"frequency_cm-1": 420, "symmetry": "Ag", "relative_intensity": null, "raman_active": true, "kinetic_energy": "O 91%", "motion": "bends PO₄ groups"}, {"frequency_cm-1": 456, "symmetry": "Bu (⊥ b)", "relative_intensity": 3, "raman_active": false, "kinetic_energy": "O 66%, P 18%, Pt 16%"}, {"frequency_cm-1": 480, "symmetry": "Au (∥ b)", "relative_intensity": 7, "raman_active": false, "kinetic_energy": "O 83%, P 17%", "motion": "bends PO₄ groups"}, {"frequency_cm-1": 490, "symmetry": "Bg", "relative_intensity": null, "raman_active": true, "kinetic_energy": "O 93%", "motion": "bends PO₄ groups"}, {"frequency_cm-1": 529, "symmetry": "Ag", "relative_intensity": null, "raman_active": true, "kinetic_energy": "O 74%, P 26%", "motion": "bends PO₄ groups"}, {"frequency_cm-1": 540, "symmetry": "Bu (⊥ b)", "relative_intensity": 6, "raman_active": false, "kinetic_energy": "O 81%, P 17%", "motion": "bends PO₄ groups"}, {"frequency_cm-1": 549, "symmetry": "Bg", "relative_intensity": null, "raman_active": true, "kinetic_energy": "O 67%, P 33%", "motion": "bends PO₄ groups"}, {"frequency_cm-1": 575, "symmetry": "Au (∥ b)", "relative_intensity": 3, "raman_active": false, "kinetic_energy": "O 65%, P 29%", "motion": "bends PO₄ groups"}, {"frequency_cm-1": 659, "symmetry": "Ag", "relative_intensity": null, "raman_active": true, "kinetic_energy": "O 77%, P 23%", "motion": "bends PO₄ groups"}, {"frequency_cm-1": 678, "symmetry": "Bu (⊥ b)", "relative_intensity": 10, "raman_active": false, "kinetic_energy": "O 73%, P 23%", "motion": "bends PO₄ groups"}, {"frequency_cm-1": 894, "symmetry": "Au (∥ b)", "relative_intensity": 100, "raman_active": false, "kinetic_energy": "O 67%, P 33%", "motion": "stretches P–O antisymmetrically"}, {"frequency_cm-1": 935, "symmetry": "Bu (⊥ b)", "relative_intensity": 39, "raman_active": false, "kinetic_energy": "O 81%, P 18%", "motion": "stretches P–O"}, {"frequency_cm-1": 971, "symmetry": "Ag", "relative_intensity": null, "raman_active": true, "kinetic_energy": "O 95%", "motion": "stretches P–O"}, {"frequency_cm-1": 978, "symmetry": "Bg", "relative_intensity": null, "raman_active": true, "kinetic_energy": "O 69%, P 31%", "motion": "stretches P–O antisymmetrically"}, {"frequency_cm-1": 1011, "symmetry": "Bu (⊥ b)", "relative_intensity": 48, "raman_active": false, "kinetic_energy": "O 84%, P 15%", "motion": "stretches P–O"}, {"frequency_cm-1": 1062, "symmetry": "Ag", "relative_intensity": null, "raman_active": true, "kinetic_energy": "O 73%, P 27%", "motion": "stretches P–O antisymmetrically"}, {"frequency_cm-1": 1102, "symmetry": "Bu (⊥ b)", "relative_intensity": 48, "raman_active": false, "kinetic_energy": "O 58%, P 42%", "motion": "stretches P–O antisymmetrically"}, {"frequency_cm-1": 1195, "symmetry": "Ag", "relative_intensity": null, "raman_active": true, "kinetic_energy": "O 58%, P 42%", "motion": "stretches P–O antisymmetrically"}]}, "structure": {"cell": {"a": 8, "b": 5.206, "c": 7.832, "beta": 95.35}, "sites": [["Ba", "2a", 0, 0, 0], ["Pt", "2c", 0, 0, 0.5], ["P", "4i", 0.3742, 0, 0.6984], ["O", "4i", 0.2476, 0, 0.5405], ["O", "4i", 0.3147, 0, 0.8761], ["O", "8j", 0.0109, 0.2572, 0.311]], "relaxed_in": "r²SCAN", "starting_structure": "a calculated one, made by putting other elements into a structure from the Materials Project or the Crystallography Open Database and relaxing it with the learned potential PET-OMat"}, "ground_state": {"method": "r²SCAN", "program": "dft", "energy_above_hull_meV_per_atom": 0, "magnetic_order": "none"}, "notes_on_the_results": {"notes": ["The Born charges, as means over directions and each element's atoms, are 2.87 for Ba, 3.22 for Pt, 4.06 for P and −1.78 for O. A line's dipole needn't follow from the mean Born charges, since their principal values run from 2.37 to 3.85 for Ba, from 3.01 to 5.02 for P and from −3.41 to −0.64 for O."]}, "run_times": {"this_property": ["r²SCAN DFPT Γ-point phonons, permittivity and Born charges with their ground state (12 atoms, 96 k-points, further k-points of its own for the field's response): 28 s on 16 vCPUs (AMD EPYC)."]}}